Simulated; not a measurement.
{"material": "amorphous Si₀.₆Ba₀.₄O₁.₆ on Si₃Ge", "family": "amorphous insulators on silicon, germanium and other cubic channels", "design": {"channel": "Si3Ge", "host": "Si", "guest": "Ba", "share": 0.4, "nitrogen": 0}, "what": "one periodic stack of amorphous Si₀.₆Ba₀.₄O₁.₆ and Si₃Ge(001), with two interfaces", "formula": "Ba18Ge24O88Si91", "method": "A stack is periodic, with two abrupt interfaces on Si₃Ge(001), and has no native oxide, interlayer, hydrogen or fixed charge. The insulator has just enough extra anions to take the electrons of the faces' cut bonds. The channel is an unstrained, ordered cell of eight atoms, and not a random alloy. The insulator was melted and quenched between the faces by the learned potential PET-MAD, with every mass set to 25 u, under restraints that keep the channel whole, its back bonds free of anions, the anions apart and the film unpolarised. Then r²SCAN relaxed it for up to about eight steps at one k-point, with the channel's inner planes held, and lined up the two sides by the potentials at their atoms. The insulator's edges are medians over 6 cells of the glass alone, which PET-MAD quenched and r²SCAN relaxed. They are from PBE0 with 1/ε∞ of exact exchange, in one snapshot of PET-MAD's zero-point and 300 K vibrations. The channel's edges are HSE06's at r²SCAN's lattice, with the valence edge raised as spin–orbit coupling raises r²SCAN's. The code is our DFT code, but for the channel's lattice and spin–orbit shift and the glass's ε∞, which are VASP's.", "check_against_measurements": {"summary": "This method failed its check, against internal photoemission from one group on 12 channels and photoemission from seven groups on silicon. Between channels, a change in the insulator's conduction edge over the channel's valence edge was 0.68 eV off (root mean square), where 0.5 was allowed and predicting no change gives 0.70. A change of insulator was 0.69 eV off for electrons, against 0.64, and 0.87 for holes, against 0.92. Without silica, both were about twice as far off as predicting no change. Against internal photoemission, the conduction edges of insulators other than silica lay 0.5 eV too low on silicon, on average, and 0.5 eV too high on germanium. Barriers for holes were 0.7 eV too high on average, and Al₂O₃'s and HfO₂'s on silicon 0.9 to 2.3 eV too high. Nine of the alloy channels weren't compared, SiGe among them. The channel's gap, which the barrier for electrons subtracts, is unchecked, as are the density, the permittivity and the bonds.", "properties": {}}, "caveats": ["The potential feels no long-range field, and it sets where the ions near the interface end up, and so the interface's dipole. Melting eight pairs again in r²SCAN moved their mean barriers by up to 0.7 eV, and the standard errors leave that out.", "A stack has a gap if r²SCAN gives it over 0.3 eV at its one k-point. The others are averaged in, and the mean is unsound if they are the majority.", "By our own rule, a cell is partly crystallised if its cations' strongest Bragg peak is over half a perfect crystal's. Glassy ones have 0.15 to 0.4 of it, and some lie between.", "The hybrid's gaps of these glasses can miss those of real films by about 2 eV either way. Silica's is 9.9 eV against a measured 8.9 (Afanas'ev and Stesmans, 2000)."], "against_photoemission": "This very pair wasn't compared. In the check's Si₀.₆Hf₀.₄O₂ on Si, the insulator's conduction edge over the channel's valence edge is 0.28 eV above one group's measured value, and the barrier for holes is 1.22 eV above one group's measured value. In the check's SiO₂ on Si, the insulator's conduction edge over the channel's valence edge is 0.11 eV below the median of 3 series of measurements (whose values span 0.2 eV), and the barrier for holes is 1.13 eV above the median of 5 series of measurements (whose values span 0.5 eV). This design may miss by another amount.", "this_stack": {"electron_barrier_ev": 1.153, "hole_barrier_ev": 5.236, "r2scan_gap_at_one_k_point_ev": 1.2}, "mean_of_all_stacks": {"electron_barrier_ev": 2.31, "hole_barrier_ev": 4.079, "percent_with_a_gap": 90.0}, "partly_crystallised": false, "strongest_bragg_peak_of_the_cations": 0.208, "mean_atom_of_the_channel_faces": {"bonds_to_insulator_anions": 2.062, "bonds_to_insulator_cations": 0.0, "bonds_along_the_face": 0.0, "share_with_under_four_bonds": 0.0}, "largest_force_left_ev_angstrom": 0.186, "quench_ps": 14.1, "structure_from_learned_potential": {"lattice_angstrom": [[10.99, 0.0, 0.0], [0.0, 10.99, 0.0], [0.0, 0.0, 34.84]], "sites_fractional": [["Si", 0.0187, 0.02, 0.3917], ["Si", 0.226, 0.219, 0.3851], ["Si", 0.9764, 0.4704, 0.3978], ["Si", 0.2694, 0.7646, 0.3968], ["Si", 0.4551, 0.9893, 0.3958], ["Si", 0.7728, 0.2548, 0.3974], ["Si", 0.5338, 0.5259, 0.396], ["Si", 0.7457, 0.7245, 0.397], ["Ge", 0.1171, 0.3753, 0.3543], ["Si", 0.3701, 0.1169, 0.3491], ["Ge", 0.122, 0.8647, 0.3567], ["Si", 0.3831, 0.6271, 0.3581], ["Ge", 0.6276, 0.3674, 0.3586], ["Si", 0.8767, 0.1264, 0.3539], ["Ge", 0.6235, 0.877, 0.3627], ["Si", 0.8774, 0.6162, 0.3562], ["Si", 0.998, 0.2484, 0.3139], ["Ge", 0.2424, 0.9902, 0.3131], ["Si", 0.9964, 0.7443, 0.3164], ["Ge", 0.254, 0.5028, 0.3171], ["Si", 0.5005, 0.2505, 0.316], ["Ge", 0.7468, 0.998, 0.3173], ["Si", 0.5019, 0.7536, 0.3176], ["Ge", 0.7484, 0.4962, 0.3158], ["Si", 0.1236, 0.1264, 0.276], ["Si", 0.3764, 0.3736, 0.276], ["Si", 0.1236, 0.6264, 0.276], ["Si", 0.3764, 0.8736, 0.276], ["Si", 0.6236, 0.1264, 0.276], ["Si", 0.8764, 0.3736, 0.276], ["Si", 0.6236, 0.6264, 0.276], ["Si", 0.8764, 0.8736, 0.276], ["Si", 0.9986, 0.0014, 0.2375], ["Si", 0.2514, 0.2486, 0.2375], ["Si", 0.9986, 0.5014, 0.2375], ["Si", 0.2514, 0.7486, 0.2375], ["Si", 0.4986, 0.0014, 0.2375], ["Si", 0.7514, 0.2486, 0.2375], ["Si", 0.4986, 0.5014, 0.2375], ["Si", 0.7514, 0.7486, 0.2375], ["Ge", 0.1236, 0.3736, 0.198], ["Si", 0.3764, 0.1264, 0.198], ["Ge", 0.1236, 0.8736, 0.198], ["Si", 0.3764, 0.6264, 0.198], ["Ge", 0.6236, 0.3736, 0.198], ["Si", 0.8764, 0.1264, 0.198], ["Ge", 0.6236, 0.8736, 0.198], ["Si", 0.8764, 0.6264, 0.198], ["Si", 0.9986, 0.2486, 0.1577], ["Ge", 0.2514, 0.0014, 0.1577], ["Si", 0.9986, 0.7486, 0.1577], ["Ge", 0.2514, 0.5014, 0.1577], ["Si", 0.4986, 0.2486, 0.1577], ["Ge", 0.7514, 0.0014, 0.1577], ["Si", 0.4986, 0.7486, 0.1577], ["Ge", 0.7514, 0.5014, 0.1577], ["Si", 0.1236, 0.1264, 0.1183], ["Si", 0.3764, 0.3736, 0.1183], ["Si", 0.1236, 0.6264, 0.1183], ["Si", 0.3764, 0.8736, 0.1183], ["Si", 0.6236, 0.1264, 0.1183], ["Si", 0.8764, 0.3736, 0.1183], ["Si", 0.6236, 0.6264, 0.1183], ["Si", 0.8764, 0.8736, 0.1183], ["Si", 0.0057, 0.9964, 0.0803], ["Si", 0.2466, 0.2538, 0.079], ["Si", 0.9978, 0.5032, 0.0779], ["Si", 0.2516, 0.7495, 0.0784], ["Si", 0.4974, 0.0035, 0.0783], ["Si", 0.751, 0.2489, 0.0798], ["Si", 0.5045, 0.4962, 0.0798], ["Si", 0.7488, 0.7537, 0.0793], ["Ge", 0.1195, 0.3756, 0.0369], ["Si", 0.3784, 0.1383, 0.0399], ["Ge", 0.1271, 0.8719, 0.0367], ["Si", 0.386, 0.6269, 0.0423], ["Ge", 0.6277, 0.3716, 0.0376], ["Si", 0.899, 0.1421, 0.0459], ["Ge", 0.619, 0.8745, 0.0376], ["Si", 0.8833, 0.642, 0.0399], ["Si", 0.0576, 0.2526, 0.983], ["Ge", 0.2428, 0.0255, 0.999], ["Si", 0.975, 0.7824, 0.9953], ["Ge", 0.2707, 0.4988, 0.9997], ["Si", 0.4767, 0.2751, 0.9967], ["Ge", 0.7812, 0.0035, 0.0091], ["Si", 0.5181, 0.7201, 0.9981], ["Ge", 0.7483, 0.5245, 0.0015], ["Si", 0.7555, 0.0478, 0.827], ["O", 0.9664, 0.9697, 0.4325], ["O", 0.9132, 0.2376, 0.9709], ["O", 0.4553, 0.7769, 0.961], ["Si", 0.6346, 0.6496, 0.6098], ["Ba", 0.4548, 0.3394, 0.8065], ["Ba", 0.9996, 0.7537, 0.8236], ["O", 0.4737, 0.4711, 0.4347], ["O", 0.3159, 0.5903, 0.8054], ["Si", 0.4813, 0.5745, 0.5395], ["O", 0.1098, 0.8055, 0.6947], ["O", 0.344, 0.5362, 0.5532], ["O", 0.2178, 0.718, 0.4381], ["O", 0.0384, 0.2307, 0.6228], ["O", 0.2885, 0.798, 0.643], ["O", 0.2623, 0.8336, 0.5038], ["O", 0.8602, 0.0575, 0.6188], ["Ba", 0.9423, 0.0563, 0.6904], ["Si", 0.3657, 0.1749, 0.4561], ["Si", 0.5456, 0.1066, 0.7157], ["O", 0.5106, 0.1419, 0.6713], ["O", 0.4117, 0.762, 0.7612], ["O", 0.4658, 0.5298, 0.7498], ["O", 0.1641, 0.621, 0.5085], ["O", 0.5667, 0.4894, 0.8563], ["O", 0.8748, 0.4964, 0.6972], ["O", 0.1115, 0.1185, 0.9895], ["O", 0.0232, 0.7354, 0.9548], ["O", 0.3553, 0.8279, 0.5725], ["Ba", 0.2427, 0.786, 0.9262], ["O", 0.7777, 0.1942, 0.8302], ["O", 0.5424, 0.2246, 0.7412], ["O", 0.0813, 0.4131, 0.7292], ["O", 0.2397, 0.6374, 0.7333], ["Si", 0.2173, 0.5386, 0.8388], ["O", 0.5137, 0.7272, 0.6242], ["O", 0.9483, 0.047, 0.9218], ["O", 0.8751, 0.3615, 0.4067], ["O", 0.8031, 0.486, 0.9558], ["O", 0.1215, 0.1246, 0.4032], ["Ba", 0.8961, 0.4315, 0.6216], ["O", 0.7943, 0.006, 0.7843], ["O", 0.8339, 0.8638, 0.7254], ["O", 0.5276, 0.474, 0.5085], ["O", 0.8308, 0.9171, 0.4944], ["Si", 0.9631, 0.1469, 0.5935], ["O", 0.4646, 0.9566, 0.6259], ["O", 0.6174, 0.0206, 0.8379], ["O", 0.4667, 0.266, 0.4765], ["O", 0.0062, 0.6467, 0.7393], ["Si", 0.1279, 0.7357, 0.7352], ["O", 0.7452, 0.0744, 0.9603], ["O", 0.114, 0.3179, 0.946], ["O", 0.045, 0.7869, 0.624], ["Ba", 0.0196, 0.5194, 0.9272], ["O", 0.146, 0.9949, 0.6505], ["O", 0.091, 0.1694, 0.7288], ["O", 0.2627, 0.2809, 0.7661], ["O", 0.8374, 0.2326, 0.58], ["Si", 0.4725, 0.8934, 0.7616], ["O", 0.7302, 0.1868, 0.435], ["O", 0.2326, 0.5666, 0.9564], ["Si", 0.3957, 0.8316, 0.5265], ["O", 0.0304, 0.7951, 0.4805], ["Si", 0.8742, 0.2483, 0.8611], ["Ba", 0.6517, 0.0713, 0.492], ["Ba", 0.5314, 0.9841, 0.9395], ["Ba", 0.6256, 0.4175, 0.6998], ["O", 0.4519, 0.9914, 0.7272], ["O", 0.4703, 0.7061, 0.5181], ["O", 0.3821, 0.3831, 0.9818], ["Ba", 0.2632, 0.0791, 0.5532], ["Si", 0.9108, 0.8635, 0.4605], ["O", 0.0846, 0.9376, 0.8635], ["Si", 0.2304, 0.4975, 0.5246], ["Si", 0.7558, 0.1704, 0.616], ["O", 0.0417, 0.498, 0.4369], ["O", 0.7514, 0.7321, 0.5992], ["O", 0.8112, 0.237, 0.9033], ["O", 0.9954, 0.1617, 0.8595], ["O", 0.4545, 0.0701, 0.4362], ["O", 0.3027, 0.2624, 0.4232], ["O", 0.8281, 0.7729, 0.4332], ["Si", 0.3589, 0.6206, 0.7603], ["Ba", 0.5467, 0.6809, 0.8335], ["O", 0.912, 0.386, 0.8487], ["O", 0.6818, 0.0414, 0.717], ["Si", 0.4691, 0.9982, 0.8438], ["Ba", 0.072, 0.3007, 0.4747], ["Si", 0.7334, 0.9385, 0.747], ["O", 0.6788, 0.556, 0.643], ["O", 0.2602, 0.1374, 0.4843], ["Ba", 0.2381, 0.1995, 0.6655], ["O", 0.5819, 0.5729, 0.5728], ["O", 0.6184, 0.6188, 0.9839], ["Ba", 0.9239, 0.8432, 0.5609], ["O", 0.1332, 0.4021, 0.539], ["O", 0.1311, 0.8293, 0.7706], ["Si", 0.1258, 0.2898, 0.7526], ["O", 0.3651, 0.8755, 0.4059], ["O", 0.3009, 0.0121, 0.9516], ["O", 0.7576, 0.2595, 0.6519], ["O", 0.4564, 0.8849, 0.8721], ["Si", 0.9636, 0.5048, 0.7332], ["O", 0.5173, 0.2206, 0.9554], ["O", 0.1732, 0.6494, 0.8656], ["O", 0.8478, 0.9747, 0.8561], ["Si", 0.9826, 0.4133, 0.8079], ["Si", 0.8545, 0.1477, 0.9401], ["Si", 0.4066, 0.8243, 0.6166], ["O", 0.618, 0.8631, 0.7649], ["Ba", 0.5988, 0.4414, 0.9239], ["Si", 0.4952, 0.1, 0.6258], ["O", 0.2653, 0.415, 0.8566], ["Si", 0.9769, 0.0221, 0.8771], ["O", 0.8939, 0.4703, 0.7746], ["O", 0.0256, 0.0713, 0.5606], ["O", 0.3879, 0.1782, 0.6084], ["Si", 0.1693, 0.7402, 0.4816], ["Si", 0.1493, 0.8483, 0.6502], ["O", 0.3003, 0.4378, 0.4863], ["O", 0.8695, 0.8834, 0.9882], ["Ba", 0.2997, 0.2499, 0.9134], ["O", 0.4648, 0.955, 0.5188], ["O", 0.4213, 0.96, 0.7999], ["O", 0.0848, 0.5164, 0.8146], ["O", 0.6252, 0.1185, 0.6031], ["Ba", 0.1924, 0.0575, 0.8001], ["O", 0.64, 0.6245, 0.4093], ["O", 0.0379, 0.2873, 0.7919], ["Ba", 0.859, 0.7236, 0.6687], ["O", 0.398, 0.122, 0.8526], ["Si", 0.4425, 0.4133, 0.4758]]}, "structure_after_r2scan": {"lattice_angstrom": [[10.99, 0.0, 0.0], [0.0, 10.99, 0.0], [0.0, 0.0, 34.84]], "sites_fractional": [["Si", 0.0188, 0.023, 0.3914], ["Si", 0.225, 0.2207, 0.3832], ["Si", 0.976, 0.4789, 0.396], ["Si", 0.2698, 0.7681, 0.397], ["Si", 0.4533, 0.991, 0.394], ["Si", 0.7764, 0.2611, 0.397], ["Si", 0.534, 0.5316, 0.3944], ["Si", 0.7434, 0.7286, 0.3956], ["Ge", 0.1167, 0.379, 0.354], ["Si", 0.3694, 0.1186, 0.3479], ["Ge", 0.1202, 0.8654, 0.3574], ["Si", 0.3817, 0.6307, 0.3579], ["Ge", 0.6266, 0.3697, 0.3591], ["Si", 0.8775, 0.1295, 0.3542], ["Ge", 0.6236, 0.8823, 0.3625], ["Si", 0.875, 0.621, 0.3554], ["Si", 0.9991, 0.2494, 0.3137], ["Ge", 0.2414, 0.9894, 0.3128], ["Si", 0.9965, 0.7453, 0.3158], ["Ge", 0.2549, 0.5043, 0.3165], ["Si", 0.5017, 0.2518, 0.3155], ["Ge", 0.7492, 0.0007, 0.3169], ["Si", 0.5019, 0.7554, 0.3173], ["Ge", 0.7484, 0.4966, 0.3154], ["Si", 0.1236, 0.1264, 0.276], ["Si", 0.3764, 0.3736, 0.276], ["Si", 0.1236, 0.6264, 0.276], ["Si", 0.3764, 0.8736, 0.276], ["Si", 0.6236, 0.1264, 0.276], ["Si", 0.8764, 0.3736, 0.276], ["Si", 0.6236, 0.6264, 0.276], ["Si", 0.8764, 0.8736, 0.276], ["Si", 0.9986, 0.0014, 0.2375], ["Si", 0.2514, 0.2486, 0.2375], ["Si", 0.9986, 0.5014, 0.2375], ["Si", 0.2514, 0.7486, 0.2375], ["Si", 0.4986, 0.0014, 0.2375], ["Si", 0.7514, 0.2486, 0.2375], ["Si", 0.4986, 0.5014, 0.2375], ["Si", 0.7514, 0.7486, 0.2375], ["Ge", 0.1236, 0.3736, 0.198], ["Si", 0.3764, 0.1264, 0.198], ["Ge", 0.1236, 0.8736, 0.198], ["Si", 0.3764, 0.6264, 0.198], ["Ge", 0.6236, 0.3736, 0.198], ["Si", 0.8764, 0.1264, 0.198], ["Ge", 0.6236, 0.8736, 0.198], ["Si", 0.8764, 0.6264, 0.198], ["Si", 0.9986, 0.2486, 0.1577], ["Ge", 0.2514, 0.0014, 0.1577], ["Si", 0.9986, 0.7486, 0.1577], ["Ge", 0.2514, 0.5014, 0.1577], ["Si", 0.4986, 0.2486, 0.1577], ["Ge", 0.7514, 0.0014, 0.1577], ["Si", 0.4986, 0.7486, 0.1577], ["Ge", 0.7514, 0.5014, 0.1577], ["Si", 0.1236, 0.1264, 0.1183], ["Si", 0.3764, 0.3736, 0.1183], ["Si", 0.1236, 0.6264, 0.1183], ["Si", 0.3764, 0.8736, 0.1183], ["Si", 0.6236, 0.1264, 0.1183], ["Si", 0.8764, 0.3736, 0.1183], ["Si", 0.6236, 0.6264, 0.1183], ["Si", 0.8764, 0.8736, 0.1183], ["Si", 0.0031, 0.9984, 0.0806], ["Si", 0.246, 0.2543, 0.0797], ["Si", 0.9985, 0.502, 0.0786], ["Si", 0.2525, 0.7486, 0.079], ["Si", 0.4982, 0.0019, 0.0788], ["Si", 0.7541, 0.2449, 0.0799], ["Si", 0.5054, 0.495, 0.0799], ["Si", 0.7485, 0.7531, 0.0796], ["Ge", 0.1208, 0.3766, 0.0373], ["Si", 0.3772, 0.1371, 0.0415], ["Ge", 0.1256, 0.8708, 0.038], ["Si", 0.3863, 0.6264, 0.0428], ["Ge", 0.6293, 0.3676, 0.0378], ["Si", 0.9053, 0.1469, 0.044], ["Ge", 0.6196, 0.8739, 0.0375], ["Si", 0.8828, 0.6389, 0.0409], ["Si", 0.0556, 0.2502, 0.9853], ["Ge", 0.2405, 0.0247, 0.0017], ["Si", 0.9738, 0.7794, 0.9972], ["Ge", 0.2721, 0.4984, 0.0011], ["Si", 0.474, 0.2732, 0.9984], ["Ge", 0.7863, 0.002, 0.0118], ["Si", 0.5187, 0.7152, 0.9988], ["Ge", 0.7492, 0.5212, 0.0027], ["Si", 0.7395, 0.0562, 0.8233], ["O", 0.9661, 0.9742, 0.4328], ["O", 0.919, 0.2418, 0.9649], ["O", 0.4569, 0.7641, 0.96], ["Si", 0.614, 0.642, 0.6111], ["Ba", 0.4464, 0.3387, 0.8086], ["Ba", 0.0073, 0.7538, 0.8244], ["O", 0.4728, 0.4772, 0.4333], ["O", 0.3024, 0.567, 0.7999], ["Si", 0.4742, 0.5728, 0.5392], ["O", 0.0869, 0.7989, 0.6934], ["O", 0.3377, 0.5309, 0.5525], ["O", 0.2206, 0.7215, 0.439], ["O", 0.0125, 0.2275, 0.624], ["O", 0.2626, 0.7902, 0.6419], ["O", 0.2542, 0.8329, 0.5059], ["O", 0.841, 0.0487, 0.6236], ["Ba", 0.932, 0.0561, 0.6941], ["Si", 0.3659, 0.1798, 0.4537], ["Si", 0.5204, 0.0954, 0.7184], ["O", 0.4706, 0.1315, 0.6754], ["O", 0.4113, 0.7412, 0.7602], ["O", 0.4445, 0.5095, 0.7424], ["O", 0.1593, 0.6193, 0.5082], ["O", 0.5501, 0.4896, 0.8591], ["O", 0.8636, 0.4985, 0.6985], ["O", 0.1163, 0.1159, 0.9844], ["O", 0.0205, 0.7298, 0.9567], ["O", 0.3478, 0.8341, 0.5741], ["Ba", 0.2383, 0.7843, 0.9314], ["O", 0.7592, 0.2019, 0.8292], ["O", 0.5324, 0.213, 0.7439], ["O", 0.0695, 0.4152, 0.73], ["O", 0.2295, 0.637, 0.7295], ["Si", 0.2132, 0.5302, 0.8378], ["O", 0.4842, 0.7045, 0.625], ["O", 0.9313, 0.0412, 0.9184], ["O", 0.878, 0.368, 0.4073], ["O", 0.8018, 0.4839, 0.9565], ["O", 0.1228, 0.1268, 0.4032], ["Ba", 0.8668, 0.424, 0.6224], ["O", 0.7731, 0.0251, 0.7793], ["O", 0.8222, 0.8645, 0.7262], ["O", 0.5232, 0.4789, 0.5069], ["O", 0.8274, 0.9181, 0.4935], ["Si", 0.9381, 0.1379, 0.596], ["O", 0.4561, 0.933, 0.6351], ["O", 0.6024, 0.0257, 0.8341], ["O", 0.4658, 0.2709, 0.4747], ["O", 0.9976, 0.6468, 0.7419], ["Si", 0.1181, 0.7344, 0.7339], ["O", 0.7442, 0.0767, 0.9633], ["O", 0.1234, 0.3245, 0.9508], ["O", 0.0204, 0.7919, 0.6231], ["Ba", 0.0184, 0.5131, 0.9303], ["O", 0.127, 0.9937, 0.653], ["O", 0.0875, 0.1729, 0.729], ["O", 0.2514, 0.2867, 0.7685], ["O", 0.809, 0.2194, 0.5837], ["Si", 0.4623, 0.8755, 0.7655], ["O", 0.7368, 0.1951, 0.4357], ["O", 0.232, 0.5679, 0.9581], ["Si", 0.3886, 0.8343, 0.528], ["O", 0.0264, 0.7956, 0.4801], ["Si", 0.8533, 0.2521, 0.8614], ["Ba", 0.6448, 0.0695, 0.4865], ["Ba", 0.5347, 0.979, 0.9467], ["Ba", 0.615, 0.4082, 0.7028], ["O", 0.4293, 0.9846, 0.7356], ["O", 0.4641, 0.7087, 0.5209], ["O", 0.382, 0.3825, 0.9832], ["Ba", 0.2406, 0.0781, 0.5483], ["Si", 0.9089, 0.866, 0.4593], ["O", 0.0729, 0.9479, 0.8593], ["Si", 0.226, 0.4941, 0.5227], ["Si", 0.7332, 0.158, 0.6211], ["O", 0.0409, 0.5112, 0.4353], ["O", 0.724, 0.7352, 0.6023], ["O", 0.791, 0.2323, 0.9032], ["O", 0.977, 0.1702, 0.8591], ["O", 0.4558, 0.0751, 0.4345], ["O", 0.3022, 0.2671, 0.4212], ["O", 0.8259, 0.7765, 0.4322], ["Si", 0.3473, 0.6058, 0.756], ["Ba", 0.4725, 0.6826, 0.8481], ["O", 0.8915, 0.3897, 0.8492], ["O", 0.6521, 0.0237, 0.7134], ["Si", 0.4592, 0.9976, 0.8453], ["Ba", 0.0708, 0.3085, 0.4673], ["Si", 0.7158, 0.9366, 0.746], ["O", 0.6641, 0.549, 0.6437], ["O", 0.2606, 0.1411, 0.482], ["Ba", 0.2152, 0.2064, 0.662], ["O", 0.5743, 0.5646, 0.5729], ["O", 0.6203, 0.615, 0.9853], ["Ba", 0.8976, 0.8397, 0.5597], ["O", 0.1317, 0.3948, 0.5364], ["O", 0.13, 0.8295, 0.7685], ["Si", 0.1159, 0.2934, 0.7538], ["O", 0.3642, 0.8794, 0.4071], ["O", 0.3049, 0.0006, 0.9556], ["O", 0.7386, 0.2504, 0.6562], ["O", 0.455, 0.9048, 0.8801], ["Si", 0.9525, 0.5067, 0.7345], ["O", 0.511, 0.217, 0.9566], ["O", 0.2006, 0.6555, 0.8615], ["O", 0.8354, 0.9803, 0.8505], ["Si", 0.9685, 0.414, 0.8095], ["Si", 0.8474, 0.1461, 0.9395], ["Si", 0.3875, 0.813, 0.6185], ["O", 0.6097, 0.8572, 0.767], ["Ba", 0.5961, 0.4339, 0.927], ["Si", 0.4701, 0.078, 0.6306], ["O", 0.2594, 0.4091, 0.8571], ["Si", 0.9619, 0.0278, 0.8734], ["O", 0.8835, 0.473, 0.7758], ["O", 0.0007, 0.062, 0.5634], ["O", 0.3621, 0.1443, 0.6092], ["Si", 0.1648, 0.7399, 0.4815], ["Si", 0.1269, 0.8476, 0.6496], ["O", 0.2981, 0.4414, 0.4842], ["O", 0.8714, 0.8829, 0.989], ["Ba", 0.2897, 0.2278, 0.9177], ["O", 0.4567, 0.9578, 0.5199], ["O", 0.4097, 0.9184, 0.807], ["O", 0.0711, 0.515, 0.8194], ["O", 0.6023, 0.1045, 0.6106], ["Ba", 0.1967, 0.0564, 0.7976], ["O", 0.6398, 0.6284, 0.4095], ["O", 0.0242, 0.2898, 0.7923], ["Ba", 0.8393, 0.7246, 0.6689], ["O", 0.3794, 0.1192, 0.8464], ["Si", 0.4405, 0.4177, 0.4736]]}, "definitions": "The barrier for holes is the channel's valence edge less the insulator's, and that for electrons is the insulator's conduction edge less the channel's. By our own rule, the glass's valence edge passes over one filled level for every 20 anions, which in oxides usually puts it 0.2 to 0.7 eV under the highest, and with nitrogen can put it further. Its conduction edge passes over up to as many empty levels that are spread over fewer than ten atoms.", "run_times": ["r²SCAN and HSE06 on the channel's crystal in our DFT code (8 atoms): 120 s on 16 vCPUs (Intel Xeon).", "melt, quench and vibrations of the glass with PET-MAD, 6 runs (104 atoms): 977 to 2,021 s each on 4 vCPUs (AMD EPYC, Intel Xeon).", "r²SCAN relaxation of the glass in our DFT code, 6 runs (104 atoms): 149 to 1,485 s each on 16 vCPUs (AMD EPYC, Intel Xeon).", "levels of the glass in our DFT code, once with HSE06 and twice with dielectric-dependent PBE0, 6 runs (104 atoms): 160 to 282 s each on 16 vCPUs (AMD EPYC).", "melt and quench of the insulator on the channel with PET-MAD, 10 runs (221 atoms): 828 to 1,440 s each on 16 vCPUs (AMD EPYC).", "r²SCAN relaxation of the stack in our DFT code, 10 runs (221 atoms): 149 to 398 s each on 16 vCPUs (AMD EPYC, Intel Xeon)."]}